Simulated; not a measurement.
{"material": "amorphous In₂₀Ga₈S₆₆Se₆", "nominal_atomic_percent": {"Ga": 8.0, "In": 20.0, "S": 66.0, "Se": 6.0}, "how_its_cells_were_made": "A learned potential (a NEP) cooled 6 melts of about 100 atoms (starting temperature 1200 K) at 0.7 K/ps, under 0.3 GPa, and another, PET-MAD, annealed them. VASP, in r²SCAN+rVV10 without spin, then relaxed each glass's atoms and volume at 0 K. The melts were cooled under a load, which was chosen to bring six trial glasses near their measured densities. So fast a quench leaves more disorder than a real glass has, and the composition may really crystallise or unmix.", "cell": "Number 3 of 6. One cell's values scatter about the glass's.", "atoms_in_the_cell": {"Ga": 8, "In": 20, "S": 66, "Se": 6}, "structure": {"method": "A learned potential's quench, last relaxed in r²SCAN+rVV10 by our DFT code.", "cubic_cell_side_angstrom": 13.738, "positions_angstrom": {"Ga": [[8.03, 10.49, 8.33], [7.68, 4.91, 6.25], [11.03, 12.74, 6.24], [0.34, 11.94, 8.04], [2.87, 9.52, 7.88], [0.78, 4.51, 11.0], [6.39, 7.66, 3.51], [8.61, 5.95, 13.25]], "In": [[3.43, 7.21, 10.18], [13.08, 7.57, 2.86], [9.58, 9.29, 11.63], [11.85, 12.04, 13.31], [13.4, 5.54, 6.83], [4.76, 4.51, 12.7], [9.95, 0.29, 2.49], [11.22, 5.87, 10.75], [13.55, 8.35, 9.93], [3.65, 3.27, 9.55], [12.34, 4.17, 0.83], [7.65, 10.86, 4.84], [9.23, 5.15, 2.81], [10.98, 2.91, 5.18], [9.17, 9.45, 1.5], [6.41, 8.0, 6.71], [13.54, 9.36, 5.9], [6.47, 5.4, 9.86], [12.49, 11.01, 2.94], [13.45, 2.05, 7.92]], "S": [[13.1, 13.53, 6.7], [9.74, 5.09, 5.23], [9.57, 11.2, 13.18], [3.07, 1.95, 5.22], [0.31, 10.94, 13.14], [12.7, 10.11, 8.21], [2.36, 5.14, 4.7], [10.75, 2.91, 2.55], [3.88, 1.14, 8.35], [4.57, 13.18, 3.3], [1.65, 12.81, 1.8], [1.25, 6.67, 11.38], [9.62, 1.38, 12.68], [7.84, 2.55, 8.6], [11.33, 10.81, 5.12], [1.13, 12.87, 9.95], [12.45, 3.98, 11.79], [0.3, 5.62, 1.88], [7.37, 12.82, 6.38], [5.79, 0.14, 1.62], [5.89, 3.16, 10.91], [6.24, 11.77, 7.78], [5.99, 6.05, 5.12], [8.92, 5.19, 11.17], [12.05, 6.74, 8.58], [3.24, 2.68, 1.85], [3.35, 11.8, 2.58], [2.74, 7.03, 5.18], [2.1, 9.5, 10.02], [7.74, 9.25, 10.11], [7.91, 6.26, 8.07], [13.4, 3.34, 5.58], [4.9, 8.83, 8.48], [9.7, 1.78, 8.66], [11.01, 12.07, 10.01], [11.66, 9.17, 1.51], [5.34, 6.77, 11.73], [1.51, 12.57, 13.52], [0.98, 4.13, 8.7], [1.26, 2.37, 2.21], [8.54, 11.59, 2.7], [6.92, 4.45, 2.25], [3.87, 3.75, 5.53], [2.52, 3.29, 11.78], [9.9, 0.61, 5.04], [8.62, 7.77, 3.31], [8.63, 9.25, 6.51], [5.53, 9.48, 4.59], [0.75, 9.61, 3.52], [0.28, 2.28, 0.46], [12.22, 13.19, 1.8], [11.79, 8.15, 11.77], [8.03, 8.15, 13.38], [0.19, 0.92, 10.2], [5.94, 11.11, 13.41], [8.58, 0.49, 0.39], [10.51, 5.95, 0.8], [1.65, 7.55, 6.94], [7.26, 4.21, 0.22], [5.05, 13.03, 13.73], [4.18, 5.46, 8.52], [5.17, 7.14, 1.6], [2.35, 1.12, 7.04], [4.37, 9.85, 13.18], [11.06, 3.17, 7.93], [12.3, 7.23, 5.23]], "Se": [[2.06, 11.2, 6.48], [9.56, 12.49, 8.26], [11.25, 0.18, 11.37], [6.99, 2.66, 6.53], [3.84, 8.87, 1.38], [3.63, 4.83, 1.3]]}}, "density": {"method": "The volume that VASP's r²SCAN+rVV10 gave after the learned potential's quench.", "known_error": "It was about 4% under the measured density in 32 chalcogenide glasses and films.", "g_per_cm3": 3.49}, "thermal_conductivity": {"method": "Calculated by the harmonic theory of Allen and Feldman, in r²SCAN+rVV10 without spin, by our plane-wave PAW DFT code. That relaxed the cell's atoms again at its volume, to 0.003 eV/Å, and found its force constants by perturbation theory, at 420 eV and Γ. They were interpolated to 4×4×4 wavevectors. The long-ranged forces of the Born charges are left out in this cell, where the filled and empty levels at that k-point, which may be a defect's, lie within 0.5 eV, and the levels there are smeared by 0.05 eV. A mode's diffusivity sums its couplings to the others by the heat flux, and we gave that sum's delta function a Gaussian's standard deviation of 0.6 meV, which is four spacings of the lower half of the modes. The modes have Bose–Einstein statistics, and the structure is frozen at every temperature. Anharmonicity, the long free paths of sound waves, any electrons' heat and a film's interfaces are left out.", "known_error": "It usually reads low, and it failed its check on changes. For about 35 chalcogenide glasses and films at room temperature, it gave a median of about 0.75 of the measured value, and 0.6 to 1.15 for eight in ten. Most bulk selenides read about 0.7, as did Ge₂Sb₂Te₅, the best-measured film, while one laboratory's films and two Te-rich glasses mostly read high. It followed the changes among bulk Ge–Ga–Se glasses, but among like tellurides it did worse than assuming none. Other temperatures are unchecked, and many such glasses soften or crystallise below 600 K.", "at_300_k_w_per_m_k": 0.19, "along_x_y_and_z_at_300_k_w_per_m_k": [0.187, 0.181, 0.203], "by_temperature_w_per_m_k": {"100 K": 0.156, "150 K": 0.174, "200 K": 0.183, "250 K": 0.188, "300 K": 0.19, "400 K": 0.193, "500 K": 0.195, "600 K": 0.196}}, "run_times": ["r²SCAN+rVV10 relaxation, perturbation theory and Allen–Feldman sums in our DFT code (100 atoms): 1,608 s on 16 vCPUs (AMD EPYC)."]}